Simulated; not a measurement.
{"material": "Hf0.5Zr0.5O2 with Ga on 6.25% of the cation sites and Ta on 6.25% of the cation sites, stress-free", "wanted": "its permittivity, stiffness and piezoelectric constants", "series": ["Hf0.5Zr0.5O2 with 2 X on cation sites and 2 Ta on cation sites, in a cell of 32 formula units, stress-free: the element X changes", "Hf0.5Zr0.5O2 with 2 Ga on cation sites and 2 X on cation sites, in a cell of 32 formula units, stress-free: the element X changes", "Hf0.5Zr0.5O2 with n Ga on cation sites and n Ta on cation sites, in a cell of 32 formula units, stress-free: the number n changes", "Fluorite oxides with 2 Ga on cation sites and 2 Ta on cation sites, in a cell of 32 formula units, stress-free: the host changes"], "method": "Plane-wave PAW DFT in our DFT code, at 0 K, in a neutral periodic cell of 32 formula units, Hf14Zr14Ga2Ta2O64, with a smooth cutoff centred at 570 eV (510 in HSE06). Structures were searched with the learned potential PET-MAD, and relaxed on the forces of r²SCAN+rVV10. The cations are in one fixed quasi-random arrangement. The search for the tetragonal phase leans against forms in which Hf and Zr lose their eighth bond, so such a form can lie lower. The cell's edges are relaxed and its angles held, but for the monoclinic one. Values in r²SCAN, PBEsol, LDA and HSE06 are each relaxed again in that functional, on its own lattice. Gaps are between the last filled and the first empty level on four k-points that include Γ, after a search for lower electronic states. Optical permittivities and Born charges are by perturbation theory, on k-points that our DFT code refines. The ions' harmonic response, the stiffness and the Berry phases are by finite differences on the k-point (¼, ¼, ¼), and in HSE06 on those four points.", "definitions": "Permittivities are relative and at fixed strain, stiffnesses are at fixed field, and piezoelectric constants are the proper ones. All are those of one domain, with no part from moving walls, hopping defects or a change of phase. Axes 1, 2 and 3 are x, y and z, which lie along or near each cell's a, b and c. In the polar phase a is the long axis, and c points along the polarisation as counted from the fluorite structure. The tetragonal phase has a cell like the fluorite's, and its fourfold axis is that of its largest shift, which is usually a. d33f is along c, with the plane across it clamped. A mean is a third of the trace. The effective polar frequency is that at which one vibration with all the Born charges' strength would give the ions' part of the permittivity. The shifts are means along axis 3, for a field or a strain along it, and linearity is tested only there. Coordinations are Hoppe's effective ones.", "known_errors": ["Mean errors of r²SCAN+rVV10 against measurements at room temperature, with marks that were set beforehand: monoclinic and polar fluorites' static permittivity, 17% on 4 values (mark 25%); bulk yttria-stabilised zirconia's static permittivity, 21% on 4 values (mark 20%) and 44% on 1 change with doping, which misses; doped tetragonal and cubic films' static permittivity, 41% on 6 values (mark 25%), which misses; yttria-stabilised zirconia's optical permittivity, 9% on 1 value (mark 10%).", "For HfO2 and its alloys alone, the sizes were off by these amounts: static permittivity −31 to +145% (8 values).", "For ZrO2 and its alloys alone, the sizes were off by these amounts: static permittivity −11 to +27% (6 values); optical permittivity +9% (1 value).", "Laboratories differ by up to about half on these permittivities. Stiffnesses, piezoelectric constants, strained films and uncompensated vacancies weren't checked against measurements.", "Against denser k-meshes, in one or two doped cells, the semilocal permittivities, stiffnesses and e33 moved by 0.2% at most, and the shears' e by under 2%, but the one k-point splits tetragonal HfO2's two equal principal values by up to 6%.", "In 16 polar cells VASP, along our DFT code's patterns of shifts, differed on average by 2.9% in the ions' part of ε33, 3.7% in e33 and 0.6% in C33.", "In 3 doped hafnias, the standard deviation between two or three quasi-random arrangements was 0 to 2% in the monoclinic phase's mean static permittivity, 1 to 5% in the polar one's, 18 to 39% in the tetragonal one's and 7 to 43% in e33.", "In 5 doped zirconias, the standard deviation between two or three quasi-random arrangements was 0 to 1% in the monoclinic phase's mean static permittivity, 1 to 10% in the polar one's, 2 to 7% in the tetragonal one's and 3 to 32% in e33."], "doubts": ["Some of these results are doubtful; see the notes after them."], "phases": {"polar orthorhombic (Pca2₁)": {"mean_static_permittivity": {"r²SCAN+rVV10": 23.7, "r²SCAN": 24.7, "PBEsol": 25.0, "LDA": 23.4, "HSE06": 24.0}, "static_permittivity_11_22_33": {"r²SCAN+rVV10": [20.0, 25.9, 25.2], "r²SCAN": [20.4, 27.4, 26.4], "PBEsol": [21.2, 27.8, 26.0], "LDA": [20.1, 25.9, 24.2], "HSE06": [19.7, 26.5, 25.7]}, "mean_optical_permittivity": {"r²SCAN+rVV10": 4.92, "r²SCAN": 4.89, "PBEsol": 5.36, "LDA": 5.36, "HSE06": 4.56}, "e33_C_per_m2": {"r²SCAN+rVV10": -1.67, "r²SCAN": -1.61, "PBEsol": -1.57, "LDA": -1.71, "HSE06": -1.62}, "e31_C_per_m2": {"r²SCAN+rVV10": -2.3, "r²SCAN": -2.7, "PBEsol": -2.16, "LDA": -1.76, "HSE06": -2.8}, "e32_C_per_m2": {"r²SCAN+rVV10": -1.83, "r²SCAN": -1.86, "PBEsol": -1.73, "LDA": -1.67, "HSE06": -1.81}, "e15_C_per_m2": {"r²SCAN+rVV10": -0.35, "r²SCAN": -0.45, "PBEsol": -0.34, "LDA": -0.25, "HSE06": -0.49}, "e24_C_per_m2": {"r²SCAN+rVV10": 0.76, "r²SCAN": 0.78, "PBEsol": 0.81, "LDA": 0.82, "HSE06": 0.67}, "d33_pm_per_V": {"r²SCAN+rVV10": -2.2, "r²SCAN": -1.8, "PBEsol": -2.1, "LDA": -2.8, "HSE06": -1.9}, "d31_pm_per_V": {"r²SCAN+rVV10": -5.3, "r²SCAN": -7.6, "PBEsol": -5.0, "LDA": -2.9, "HSE06": -8.4}, "d32_pm_per_V": {"r²SCAN+rVV10": -2.3, "r²SCAN": -2.0, "PBEsol": -2.2, "LDA": -2.2, "HSE06": -1.7}, "d15_pm_per_V": {"r²SCAN+rVV10": -4.3, "r²SCAN": -6.2, "PBEsol": -4.4, "LDA": -2.8, "HSE06": -7.1}, "d24_pm_per_V": {"r²SCAN+rVV10": 9.1, "r²SCAN": 9.6, "PBEsol": 10.5, "LDA": 10.0, "HSE06": 8.1}, "d33f_pm_per_V": {"r²SCAN+rVV10": -4.3, "r²SCAN": -4.17, "PBEsol": -4.21, "LDA": -4.42, "HSE06": -4.13}, "C11_C22_C33_GPa": {"r²SCAN+rVV10": [342, 387, 389], "r²SCAN": [307, 384, 390], "PBEsol": [333, 372, 374], "LDA": [379, 391, 387], "HSE06": [296, 394, 398]}, "C23_C13_C12_GPa": {"r²SCAN+rVV10": [128, 98, 128], "r²SCAN": [127, 86, 114], "PBEsol": [126, 100, 128], "LDA": [134, 118, 150], "HSE06": [128, 79, 111]}, "C44_C55_C66_GPa": {"r²SCAN+rVV10": [85, 83, 120], "r²SCAN": [83, 74, 113], "PBEsol": [79, 78, 113], "LDA": [83, 88, 123], "HSE06": [85, 70, 112]}, "Hill_bulk_and_shear_moduli_GPa": {"r²SCAN+rVV10": [202, 106], "r²SCAN": [191, 101], "PBEsol": [198, 100], "LDA": [218, 107], "HSE06": [188, 102]}, "gap_eV": {"r²SCAN+rVV10": 4.24, "r²SCAN": 4.25, "PBEsol": 3.73, "LDA": 3.72, "HSE06": 5.44}, "lattice_constants_A": {"r²SCAN+rVV10": [5.253, 5.01, 5.045], "r²SCAN": [5.274, 5.021, 5.06], "PBEsol": [5.245, 5.007, 5.04], "LDA": [5.196, 4.969, 4.997], "HSE06": [5.267, 5.016, 5.054]}, "what_explains_them_in_r²SCAN+rVV10": {"volume_per_cation_site_A3": 33.19, "density_g_per_cm3": 8.288, "by_element": {"Ga": {"coordination": 5.6, "bond_A": 2.017, "bader_charge_e": 2.02, "mean_born_charge_e": 3.62, "shift_against_O_pm_per_MV_per_cm": 0.63, "shift_against_O_pm_per_percent_of_strain": -0.84}, "Hf": {"coordination": 6.7, "bond_A": 2.125, "bader_charge_e": 2.73, "mean_born_charge_e": 5.25, "shift_against_O_pm_per_MV_per_cm": 0.83, "shift_against_O_pm_per_percent_of_strain": -1.15}, "Zr": {"coordination": 6.7, "bond_A": 2.141, "bader_charge_e": 2.69, "mean_born_charge_e": 5.32, "shift_against_O_pm_per_MV_per_cm": 0.87, "shift_against_O_pm_per_percent_of_strain": -1.29}, "Ta": {"coordination": 6.5, "bond_A": 2.037, "bader_charge_e": 3.04, "mean_born_charge_e": 6.21, "shift_against_O_pm_per_MV_per_cm": 0.68, "shift_against_O_pm_per_percent_of_strain": -0.81}, "O": {"coordination": 3.3, "bond_A": 2.118, "bader_charge_e": -1.34, "mean_born_charge_e": -2.62}}, "largest_shear_stress_that_the_held_shape_leaves_GPa": 1.2, "anions'_mean_polar_shift_A": 0.264, "effective_polar_frequency_per_cm": 303, "ions'_part_of_the_permittivity_33": {"linear": 20.3, "between fields of ±1 MV/cm": 20.4}, "with_the_ions_clamped": {"e33_C_per_m2": 0.62, "C33_GPa": 446}, "ions'_part_of_e33_C_per_m2": {"linear": -2.29, "between strains of ±0.5%": -2.29}}}, "tetragonal (P4₂/nmc)": {"mean_static_permittivity": {"r²SCAN+rVV10": 43.4, "r²SCAN": 26.0, "PBEsol": 33.8, "LDA": 54.0, "HSE06": 24.1}, "static_permittivity's_principal_values": {"r²SCAN+rVV10": [17.4, 53.1, 59.6], "r²SCAN": [16.7, 29.9, 31.5], "PBEsol": [18.6, 36.6, 46.1], "LDA": [19.3, 65.9, 76.7], "HSE06": [16.5, 27.1, 28.6]}, "mean_optical_permittivity": {"r²SCAN+rVV10": 4.89, "r²SCAN": 4.79, "PBEsol": 5.29, "LDA": 5.37, "HSE06": 4.48}, "gap_eV": {"r²SCAN+rVV10": 4.23, "r²SCAN": 4.38, "PBEsol": 3.8, "LDA": 3.76, "HSE06": 5.55}, "lattice_constants_A": {"r²SCAN+rVV10": [5.219, 5.047, 5.055], "r²SCAN": [5.264, 5.066, 5.095], "PBEsol": [5.217, 5.044, 5.066], "LDA": [5.135, 5.004, 5.007], "HSE06": [5.255, 5.062, 5.094]}, "share_of_Hf_and_Zr_with_eight_bonds_of_those_that_vacancies_allow": {"r²SCAN+rVV10": 0.75, "r²SCAN": 0.25, "PBEsol": 0.43, "LDA": 0.96, "HSE06": 0.18}, "no_value": {"r²SCAN+rVV10": "It's unstable against some strain, so nothing that rests on its stiffness is given."}, "what_explains_them_in_r²SCAN+rVV10": {"volume_per_cation_site_A3": 33.29, "density_g_per_cm3": 8.264, "by_element": {"Ga": {"coordination": 4.0, "bond_A": 1.877, "bader_charge_e": 2.0, "mean_born_charge_e": 3.33, "shift_against_O_pm_per_MV_per_cm": 2.28}, "Hf": {"coordination": 6.3, "bond_A": 2.122, "bader_charge_e": 2.73, "mean_born_charge_e": 5.27, "shift_against_O_pm_per_MV_per_cm": 2.68}, "Zr": {"coordination": 6.4, "bond_A": 2.135, "bader_charge_e": 2.69, "mean_born_charge_e": 5.36, "shift_against_O_pm_per_MV_per_cm": 2.22}, "Ta": {"coordination": 6.1, "bond_A": 2.021, "bader_charge_e": 3.04, "mean_born_charge_e": 6.27, "shift_against_O_pm_per_MV_per_cm": 2.06}, "O": {"coordination": 3.1, "bond_A": 2.103, "bader_charge_e": -1.35, "mean_born_charge_e": -2.62}}, "largest_shear_stress_that_the_held_shape_leaves_GPa": 0.4, "anions'_mean_tetragonal_shift_along_a_b_c_A": [0.32, 0.01, 0.03], "effective_polar_frequency_per_cm": 211, "ions'_part_of_the_permittivity_33": {"linear": 54.5, "between fields of ±1 MV/cm": 57.1}}}, "monoclinic (P2₁/c)": {"mean_static_permittivity": {"r²SCAN+rVV10": 19.2, "r²SCAN": 19.5, "PBEsol": 20.1, "LDA": 19.2, "HSE06": 18.9}, "static_permittivity's_principal_values": {"r²SCAN+rVV10": [15.8, 20.1, 21.6], "r²SCAN": [16.2, 20.4, 22.0], "PBEsol": [16.7, 21.0, 22.8], "LDA": [15.8, 20.0, 21.7], "HSE06": [15.9, 19.5, 21.1]}, "mean_optical_permittivity": {"r²SCAN+rVV10": 4.76, "r²SCAN": 4.73, "PBEsol": 5.17, "LDA": 5.18, "HSE06": 4.41}, "Hill_bulk_and_shear_moduli_GPa": {"r²SCAN+rVV10": [189, 91]}, "gap_eV": {"r²SCAN+rVV10": 4.02, "r²SCAN": 4.06, "PBEsol": 3.49, "LDA": 3.47, "HSE06": 5.22}, "lattice_constants_A": {"r²SCAN+rVV10": [5.287, 5.092, 5.159], "r²SCAN": [5.319, 5.112, 5.157], "PBEsol": [5.286, 5.092, 5.154], "LDA": [5.229, 5.046, 5.122], "HSE06": [5.315, 5.114, 5.143]}, "what_explains_them_in_r²SCAN+rVV10": {"angles_deg": [90.0, 90.0, 99.0], "volume_per_cation_site_A3": 34.3, "density_g_per_cm3": 8.02, "by_element": {"Ga": {"coordination": 5.3, "bond_A": 2.003, "bader_charge_e": 2.02, "mean_born_charge_e": 3.67, "shift_against_O_pm_per_MV_per_cm": 0.84}, "Hf": {"coordination": 6.7, "bond_A": 2.124, "bader_charge_e": 2.72, "mean_born_charge_e": 5.18, "shift_against_O_pm_per_MV_per_cm": 0.54}, "Zr": {"coordination": 6.6, "bond_A": 2.132, "bader_charge_e": 2.68, "mean_born_charge_e": 5.26, "shift_against_O_pm_per_MV_per_cm": 0.55}, "Ta": {"coordination": 6.6, "bond_A": 2.039, "bader_charge_e": 3.04, "mean_born_charge_e": 6.29, "shift_against_O_pm_per_MV_per_cm": 0.55}, "O": {"coordination": 3.4, "bond_A": 2.116, "bader_charge_e": -1.34, "mean_born_charge_e": -2.59}}, "largest_shear_stress_that_the_held_shape_leaves_GPa": 0.9, "effective_polar_frequency_per_cm": 341, "ions'_part_of_the_permittivity_33": {"linear": 15.2, "between fields of ±1 MV/cm": 15.2}}}}, "changes": {"from": "Hf0.5Zr0.5O2, stress-free", "the polar phase's mean static permittivity": {"r²SCAN+rVV10": 0.8, "r²SCAN": 1.1, "PBEsol": 0.8, "LDA": 0.7, "HSE06": 1.3, "methods_agree_on_the_sign": "yes"}, "the polar phase's e33, in C/m²": {"r²SCAN+rVV10": -0.15, "r²SCAN": -0.24, "PBEsol": -0.13, "LDA": -0.1, "HSE06": -0.27, "methods_agree_on_the_sign": "yes"}, "the polar phase's d33 with its plane clamped, in pm/V": {"r²SCAN+rVV10": -0.42, "r²SCAN": -0.69, "PBEsol": -0.39, "LDA": -0.26, "HSE06": -0.81, "methods_agree_on_the_sign": "yes"}, "the tetragonal phase's mean static permittivity": {"r²SCAN+rVV10": -16.8, "r²SCAN": -51.3, "PBEsol": -29.6, "LDA": 7.8, "HSE06": -38.8, "methods_agree_on_the_sign": "no"}, "the monoclinic phase's mean static permittivity": {"r²SCAN+rVV10": 0.7, "r²SCAN": 0.7, "PBEsol": 0.7, "LDA": 0.7, "HSE06": 0.8, "methods_agree_on_the_sign": "yes"}}, "r²SCAN+rVV10_structure_of_the_polar_phase": {"cell_A": [[10.506, 0.0, 0.0], [0.0, 10.02, 0.0], [0.0, 0.0, 10.09]], "fractional_positions": {"Ga": "0.9753 0.0016 0.9880; 0.4711 0.5054 0.4890", "Hf": "0.9823 0.9887 0.5036; 0.0169 0.7635 0.2489; 0.9887 0.4921 0.4990; 0.0175 0.2551 0.7475; 0.7324 0.7530 0.5003; 0.7360 0.2590 0.5016; 0.5135 0.7505 0.7445; 0.5169 0.7579 0.2498; 0.4833 0.4903 0.0039; 0.5166 0.2631 0.7492; 0.2672 0.9894 0.2476; 0.2353 0.7589 0.0018; 0.2322 0.7594 0.5013; 0.2321 0.2509 0.9978", "Zr": "0.0148 0.7619 0.7561; 0.9873 0.4892 0.0008; 0.0167 0.2510 0.2466; 0.7627 0.9905 0.7517; 0.7690 0.9921 0.2483; 0.7386 0.7588 0.0017; 0.7674 0.4935 0.2536; 0.7322 0.2569 0.0062; 0.4887 0.9927 0.9972; 0.4861 0.9899 0.5037; 0.2648 0.9896 0.7550; 0.2691 0.4919 0.7475; 0.2634 0.4922 0.2506; 0.2380 0.2571 0.4990", "Ta": "0.7694 0.4888 0.7514; 0.5144 0.2647 0.2595", "O": "0.8624 0.8541 0.8719; 0.8818 0.8522 0.6235; 0.8652 0.8533 0.3740; 0.8933 0.8631 0.1204; 0.9310 0.5852 0.8171; 0.8151 0.5848 0.5780; 0.9337 0.5927 0.3239; 0.8177 0.5889 0.0722; 0.8591 0.3572 0.8708; 0.8919 0.3587 0.6258; 0.8636 0.3573 0.3769; 0.8849 0.3550 0.1243; 0.9311 0.0906 0.8190; 0.8156 0.0904 0.5725; 0.9302 0.0913 0.3278; 0.8183 0.0911 0.0700; 0.6134 0.8822 0.8720; 0.6330 0.8868 0.6235; 0.6162 0.8959 0.3739; 0.6389 0.8925 0.1236; 0.6872 0.6474 0.8139; 0.5656 0.6491 0.5666; 0.6841 0.6608 0.3205; 0.5693 0.6564 0.0714; 0.6180 0.3987 0.8799; 0.6560 0.3813 0.6424; 0.6024 0.3929 0.3896; 0.6300 0.3919 0.1364; 0.6757 0.1530 0.8333; 0.5697 0.1572 0.5743; 0.6800 0.1695 0.3166; 0.5636 0.1611 0.0850; 0.3649 0.8533 0.8748; 0.3833 0.8531 0.6256; 0.3662 0.8587 0.3743; 0.3926 0.8557 0.1233; 0.4340 0.5893 0.8259; 0.3172 0.5924 0.5685; 0.4325 0.5905 0.3178; 0.3165 0.5866 0.0704; 0.3666 0.3526 0.8754; 0.3970 0.3649 0.6195; 0.3666 0.3522 0.3690; 0.3898 0.3479 0.1282; 0.4341 0.0906 0.8182; 0.3179 0.0889 0.5704; 0.4379 0.1012 0.3189; 0.3172 0.0851 0.0666; 0.1094 0.8981 0.8892; 0.1320 0.8937 0.6307; 0.1145 0.8962 0.3800; 0.1494 0.8779 0.1381; 0.1822 0.6607 0.8216; 0.0668 0.6594 0.5730; 0.1817 0.6583 0.3256; 0.0677 0.6543 0.0729; 0.1139 0.3910 0.8730; 0.1391 0.3921 0.6228; 0.1145 0.3916 0.3731; 0.1370 0.3860 0.1223; 0.1847 0.1610 0.8171; 0.0674 0.1575 0.5700; 0.1852 0.1571 0.3185; 0.0668 0.1469 0.0675"}}, "notes_on_the_results": {"doubts": ["In r²SCAN+rVV10, r²SCAN, PBEsol and HSE06 the tetragonal cell has distorted with the cell's own period, and only 18 to 75% of the Hf and Zr that could have eight bonds keep them. That can halve its permittivity. The other methods are in a less distorted form.", "In r²SCAN+rVV10 the tetragonal cell would deform if it were wholly free, so its permittivity is only that of a held cell. The other methods weren't tested for that.", "The methods disagree widely on the tetragonal phase's mean static permittivity: from 24.1 to 54.0."]}, "run_times": ["one phase's search with PET-MAD, and its r²SCAN+rVV10 relaxations in our DFT code, 6 runs (96 atoms): 131 to 871 s each on 8 vCPUs (AMD EPYC).", "r²SCAN+rVV10 relaxations and responses to fields and strains, for 3 phases, in our DFT code (96 atoms): 5,816 s on 16 vCPUs (AMD EPYC).", "the phases relaxed again in r²SCAN, in our DFT code, with steps from PET-MAD (96 atoms): 318 s on 8 vCPUs (AMD EPYC).", "r²SCAN relaxations and responses to fields and strains, for 3 phases, in our DFT code (96 atoms): 2,206 s on 16 vCPUs (AMD EPYC).", "the phases relaxed again in PBEsol, in our DFT code, with steps from PET-MAD (96 atoms): 160 s on 8 vCPUs (AMD EPYC).", "PBEsol relaxations and responses to fields and strains, for 3 phases, in our DFT code (96 atoms): 1,554 s on 16 vCPUs (AMD EPYC).", "the phases relaxed again in LDA, in our DFT code, with steps from PET-MAD (96 atoms): 176 s on 8 vCPUs (AMD EPYC).", "LDA relaxations and responses to fields and strains, for 3 phases, in our DFT code (96 atoms): 1,762 s on 16 vCPUs (AMD EPYC).", "HSE06 relaxations and responses to fields and strains, for 3 phases, in our DFT code (96 atoms): 441 s on one H200."]}